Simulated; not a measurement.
{"formula": "C14H12F2N6O2S", "space_group": "P-1", "property": "electric field gradients and quadrupole couplings", "method": {"name": "r²SCAN+rVV10", "program": "dft", "known_error": "In our tests on 74 crystals, 83 quadrupole couplings of various elements lay typically 10% from the measured ones, and within 25% four times in five, though small ones can be far off."}, "notes": ["The gradients are for atoms at rest. Vzz is the tensor's principal value of largest size. A coupling is the size of eQVzz/h, for the isotope's tabulated quadrupole moment Q (Stone, IAEA, INDC(NDS)-0833, 2021). A site's number counts its element's sites in the structure's order.", "Our tests had no ²H, and no ¹⁴N in a molecule. Where water or a CH₃, NH₃ or NH₄ group turns, a measured coupling is an average, and can be far smaller.", "The remaining notes are on the crystal's structure and ground state.", "In a crystal of molecules, the gap in r²SCAN+rVV10 was typically 35 to 45% narrower than by G₀W₀ in our tests."], "caution": "Some of these results are doubtful; see the notes after them.", "structure": {"cell": {"a": 6.696, "b": 7.38, "c": 15.018, "alpha": 96.52, "beta": 96.69, "gamma": 93.17}, "sites": [["C", "2i", 0.0086, 0.2517, 0.0072], ["C", "2i", 0.1009, 0.7269, 0.9171], ["C", "2i", 0.1394, 0.0085, 0.3156], ["C", "2i", 0.1578, 0.457, 0.1629], ["C", "2i", 0.1949, 0.3384, 0.011], ["C", "2i", 0.2119, 0.0184, 0.2293], ["C", "2i", 0.2154, 0.3853, 0.5328], ["C", "2i", 0.2401, 0.4661, 0.4559], ["C", "2i", 0.2473, 0.4839, 0.6187], ["C", "2i", 0.3013, 0.8268, 0.9221], ["C", "2i", 0.2943, 0.652, 0.4639], ["C", "2i", 0.3027, 0.67, 0.6231], ["C", "2i", 0.3245, 0.7572, 0.5479], ["C", "2i", 0.4357, 0.6052, 0.1957], ["H", "2i", 0.0573, 0.8336, 0.0537], ["H", "2i", 0.0088, 0.0896, 0.3206], ["H", "2i", 0.0939, 0.8666, 0.3215], ["H", "2i", 0.1496, 0.4935, 0.7455], ["H", "2i", 0.215, 0.3856, 0.3902], ["H", "2i", 0.2588, 0.0584, 0.3699], ["H", "2i", 0.2795, 0.9686, 0.9105], ["H", "2i", 0.2896, 0.3345, 0.9572], ["H", "2i", 0.3146, 0.714, 0.4035], ["H", "2i", 0.3852, 0.8303, 0.9891], ["H", "2i", 0.3875, 0.7693, 0.8702], ["H", "2i", 0.3628, 0.903, 0.556], ["O", "2i", 0.2427, 0.1904, 0.8086], ["O", "2i", 0.4271, 0.1495, 0.672], ["N", "2i", 0.0271, 0.6229, 0.8408], ["N", "2i", 0.2073, 0.4067, 0.697], ["N", "2i", 0.2701, 0.0261, 0.1603], ["N", "2i", 0.2669, 0.4408, 0.0898], ["N", "2i", 0.2673, 0.5622, 0.2318], ["N", "2i", 0.4464, 0.5381, 0.1106], ["S", "2i", 0.3533, 0.2629, 0.7429], ["F", "2i", 0.1548, 0.2073, 0.5249], ["F", "2i", 0.3318, 0.7662, 0.7058]], "relaxed_in": "r²SCAN+rVV10", "starting_structure": "a measured one from the Crystallography Open Database"}, "values": {"sites": {"C1": {"Vzz_1e21_V_per_m2": 2.41, "asymmetry": 0.33}, "C2": {"Vzz_1e21_V_per_m2": 3.96, "asymmetry": 0.53}, "C3": {"Vzz_1e21_V_per_m2": 2.02, "asymmetry": 0.12}, "C4": {"Vzz_1e21_V_per_m2": -1.96, "asymmetry": 0.16}, "C5": {"Vzz_1e21_V_per_m2": -3.92, "asymmetry": 0.48}, "C6": {"Vzz_1e21_V_per_m2": -4.0, "asymmetry": 0.03}, "C7": {"Vzz_1e21_V_per_m2": -4.08, "asymmetry": 0.92}, "C8": {"Vzz_1e21_V_per_m2": 1.92, "asymmetry": 0.37}, "C9": {"Vzz_1e21_V_per_m2": 2.06, "asymmetry": 0.75}, "C10": {"Vzz_1e21_V_per_m2": 1.09, "asymmetry": 0.55}, "C11": {"Vzz_1e21_V_per_m2": 3.26, "asymmetry": 0.15}, "C12": {"Vzz_1e21_V_per_m2": -4.1, "asymmetry": 0.96}, "C13": {"Vzz_1e21_V_per_m2": 2.04, "asymmetry": 0.37}, "C14": {"Vzz_1e21_V_per_m2": 0.97, "asymmetry": 0.19}, "H1": {"Vzz_1e21_V_per_m2": 2.74, "asymmetry": 0.07, "isotope": "2H", "quadrupole_coupling_size_MHz": 0.19, "highest_NQR_line_MHz": 0.145}, "H2": {"Vzz_1e21_V_per_m2": 2.78, "asymmetry": 0.03, "isotope": "2H", "quadrupole_coupling_size_MHz": 0.192, "highest_NQR_line_MHz": 0.145}, "H3": {"Vzz_1e21_V_per_m2": 2.72, "asymmetry": 0.03, "isotope": "2H", "quadrupole_coupling_size_MHz": 0.188, "highest_NQR_line_MHz": 0.142}, "H4": {"Vzz_1e21_V_per_m2": 2.61, "asymmetry": 0.23, "isotope": "2H", "quadrupole_coupling_size_MHz": 0.18, "highest_NQR_line_MHz": 0.146}, "H5": {"Vzz_1e21_V_per_m2": 2.94, "asymmetry": 0.06, "isotope": "2H", "quadrupole_coupling_size_MHz": 0.203, "highest_NQR_line_MHz": 0.155}, "H6": {"Vzz_1e21_V_per_m2": 2.79, "asymmetry": 0.03, "isotope": "2H", "quadrupole_coupling_size_MHz": 0.193, "highest_NQR_line_MHz": 0.146}, "H7": {"Vzz_1e21_V_per_m2": 2.74, "asymmetry": 0.04, "isotope": "2H", "quadrupole_coupling_size_MHz": 0.189, "highest_NQR_line_MHz": 0.144}, "H8": {"Vzz_1e21_V_per_m2": 2.67, "asymmetry": 0.04, "isotope": "2H", "quadrupole_coupling_size_MHz": 0.184, "highest_NQR_line_MHz": 0.14}, "H9": {"Vzz_1e21_V_per_m2": 2.85, "asymmetry": 0.05, "isotope": "2H", "quadrupole_coupling_size_MHz": 0.197, "highest_NQR_line_MHz": 0.15}, "H10": {"Vzz_1e21_V_per_m2": 2.78, "asymmetry": 0.05, "isotope": "2H", "quadrupole_coupling_size_MHz": 0.192, "highest_NQR_line_MHz": 0.147}, "H11": {"Vzz_1e21_V_per_m2": 2.87, "asymmetry": 0.04, "isotope": "2H", "quadrupole_coupling_size_MHz": 0.198, "highest_NQR_line_MHz": 0.15}, "H12": {"Vzz_1e21_V_per_m2": 2.86, "asymmetry": 0.06, "isotope": "2H", "quadrupole_coupling_size_MHz": 0.197, "highest_NQR_line_MHz": 0.151}, "O1": {"Vzz_1e21_V_per_m2": 11.6, "asymmetry": 0.21, "isotope": "17O", "quadrupole_coupling_size_MHz": 7.16, "highest_NQR_line_MHz": 2.13}, "O2": {"Vzz_1e21_V_per_m2": 11.4, "asymmetry": 0.18, "isotope": "17O", "quadrupole_coupling_size_MHz": 7.05, "highest_NQR_line_MHz": 2.1}, "N1": {"Vzz_1e21_V_per_m2": -7.85, "asymmetry": 0.11, "Vzz_axis": "at 56° to its shortest bond (to C)", "isotope": "14N", "quadrupole_coupling_size_MHz": 3.88, "highest_NQR_line_MHz": 3.02}, "N2": {"Vzz_1e21_V_per_m2": -9.84, "asymmetry": 0.43, "Vzz_axis": "at 72° to the line to its nearest atom, an H", "isotope": "14N", "quadrupole_coupling_size_MHz": 4.86, "highest_NQR_line_MHz": 4.17}, "N3": {"Vzz_1e21_V_per_m2": -7.75, "asymmetry": 0.03, "Vzz_axis": "towards a neighbouring C", "isotope": "14N", "quadrupole_coupling_size_MHz": 3.83, "highest_NQR_line_MHz": 2.9}, "N4": {"Vzz_1e21_V_per_m2": 4.33, "asymmetry": 0.99, "isotope": "14N", "quadrupole_coupling_size_MHz": 2.14, "highest_NQR_line_MHz": 2.13}, "N5": {"Vzz_1e21_V_per_m2": -7.21, "asymmetry": 0.36, "Vzz_axis": "at 52° to its shortest bond (to C)", "isotope": "14N", "quadrupole_coupling_size_MHz": 3.56, "highest_NQR_line_MHz": 2.99}, "N6": {"Vzz_1e21_V_per_m2": 8.76, "asymmetry": 0.87, "Vzz_axis": "at 57° to its shortest bond (to C)", "isotope": "14N", "quadrupole_coupling_size_MHz": 4.33, "highest_NQR_line_MHz": 4.18}, "S": {"Vzz_1e21_V_per_m2": 3.65, "asymmetry": 0.89, "isotope": "33S", "quadrupole_coupling_size_MHz": 6.12, "highest_NQR_line_MHz": 3.44}, "F1": {"Vzz_1e21_V_per_m2": 27.8, "asymmetry": 0.18}, "F2": {"Vzz_1e21_V_per_m2": 27.5, "asymmetry": 0.19}}}, "ground_state": {"method": "r²SCAN+rVV10", "program": "dft", "energy_above_hull_meV_per_atom": 321, "magnetic_order": "none"}, "notes_on_the_results": {"notes": ["By Löwdin's projections, N1's p orbital along the axis of Vzz holds 1.57 electrons, and the two across it 1.18 each on average; N2's p orbital along the axis of Vzz holds 1.73 electrons, and the two across it 1.25 each on average; N6's p orbital along the axis of Vzz holds 0.97 electrons, and the two across it 1.40 each on average. These counts move charge from anions to cations, so they compare only between sites with like neighbours, and to about 0.03 electron. In our tests such counts followed large changes of a gradient, but not always those of about 10%.", "Where the asymmetry is near 1, Vzz's sign and axis say little.", "The remaining notes are on the crystal's structure and ground state.", "Its volume ends 8% smaller than in the measured structure from which it began. The calculation leaves out thermal and zero-point expansion."]}, "run_times": {"this_property": ["r²SCAN+rVV10 single point with electric field gradients (74 atoms, 60 k-points): 35 s on 16 vCPUs (AMD EPYC).", "r²SCAN+rVV10 single point (74 atoms, 60 k-points): 49 s on 16 vCPUs (AMD EPYC).", "Together these used 22 vCPU-minutes."]}}